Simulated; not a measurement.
{"film": "amorphous In–Zn oxide (In:Zn = 2:1)", "defect": "one added H", "method": "Plane-wave PAW DFT in VASP 6.6.1, with the potentials In_d, Ga_d_GW, Zn, O and H, at 450 eV, in a periodic amorphous cell of about 72 metal atoms, made self-consistent at the one k-point (¼, ¼, ¼). Each run begins with a rough one in PBEsol, which in a charged cell gives a BRMIX warning, as it starts from neutral atoms. Every run is a single point at a structure that r²SCAN relaxed in our DFT code, in a cell that a learned potential had quenched. A defect's structure is a minimum from a search about one site. It needn't be the lowest there, nor its charge the stable one. The cell has one defect for about 100 O, and a uniform background cancels any charge. Its O are matched to the perfect film's by the least movement, which also names any vacant site, and a distance from the defect is from the nearest of that site and its H. r²SCAN and LAK are meta-GGAs, and HSE06 is a screened hybrid. A shift is a core electron's binding energy, as XPS sees it, less its element's mean in the perfect cell. An initial-state shift has no hole, and is that of the depth of r²SCAN's 1s level, for the metals too. A shift with the hole comes from the cost in total energy of taking an electron from one atom's O 1s, In 3d, Ga 2p or Zn 2p shell and out of the cell, while the valence electrons relax, without spin, and the atoms and the other core electrons are held. That cost less the 1s level's depth is set against its mean over eight O, or two atoms of that metal, drawn at random from the perfect cell, and the difference is added to the initial-state shift. A defect's cell is aligned with the perfect one on the levels of the half of the atoms that lie furthest from the defect. The atoms described are any hydroxyl's O, the nearest metal to any H on metal and, where electrons are trapped, the nearby metal or pair of metals whose spheres gain most s electrons in r²SCAN. Beside an H, those must also match the metals that hold the electrons in our DFT code. If that leaves no O or no metal, the most changed one is added, which is that within 4 Å whose 1s level the defect moves most, up or down. In, Ga and Zn count as bonded to O within 2.65, 2.35 and 2.5 Å, and to H within 2.45, 2.2 and 2.25, and H to O within 1.3.", "film's_making": "The film is modelled by 8 cubic, periodic and stoichiometric cells of 168 atoms, with no surface and no hydrogen of their own. A learned potential cooled each from a melt, at 30 K/ps from 1,900 to 700 K, at no pressure. Most compositions were cooled more slowly, but those like this one then tend to crystallise. r²SCAN relaxed the cells to zero pressure, though a cube keeps a shear stress of about 1 GPa, and aged them: it put a vacancy (neutral, and +2) or a proton at each O, or a hydride beside each metal atom, relaxed, undid that and relaxed again, and kept any form that was over 0.04 eV lower with no O–O or metal–metal bond. A wider search can still find lower ones. A sputtered or ALD film isn't made so, and its structure may differ.", "known_errors": "An initial-state shift can have the wrong sign beside a defect: in our first 450 or so defects, r²SCAN's hole added 0.4 to 1.0 eV at a hydroxyl, and took 0.3 to 1.0 eV from a metal with trapped electrons, 0.2 ± 0.1 from a hydride's metal and 0.1 ± 0.2 from an O beside a vacancy. Beside a charged defect that was alone, with no free carriers, the shifts would be roughly 0.2 eV higher for each positive charge and lower for each negative one, which can be 100% of them, and that isn't added. The few drawn atoms leave the zero of the shifts with a hole unsure by about 0.04 eV, or 8% of a shift of 0.5 eV. In five defects' cells, a cutoff of 600 eV or four k-points moved r²SCAN's shifts by at most 0.01 eV, or 2% of their mean size. Between gases, such shifts were within about 5% of those of PySCF with all electrons, though each metal had only two or three gases. No larger cell was tried, and no second code has repeated a film.", "lab_check": "Against hydroxyls' measured O 1s shifts in eight crystalline hydroxides and oxyhydroxides, r²SCAN's were 14% (0.16 eV) off on average, mostly too small, which passes our bar of 25%. LAK's and HSE06's were 12% off. In amorphous InGaZnO₄, ZnGa₂O₄ and ZnAl₂O₄, seven separations of O 1s from a metal's line, less the same in that metal's own oxide, were 92% (0.23 eV) off in r²SCAN, which misses that bar, though the sources themselves scatter by 0.1 to 0.3 eV. The shifts of metal–metal bonds in GaSe and InSe had the right sign and were 33% too small, but are too few for a test. No shift at a vacancy or a hydride was checked.", "series": "XPS shifts: added H atoms in amorphous In–Zn oxide (In:Zn = 2:1)", "cell": {"name": "cell 2, site 166", "atoms_with_no_defect": "In48 Zn24 O96", "side_Å": 13.0, "film's_density_g/cm³": 6.48}, "charge": "+1", "hydrogen_is": "a hydroxyl", "atoms_within_4_Å_of_the_defect_or_described_below,_by_their_numbers_in_this_cell,_xyz_in_Å": "H 168: 0.00 0.00 0.00; O 105: -0.56 0.78 -0.17; O 166: 1.30 -1.69 -0.12; O 161: -1.03 -1.72 1.66; Zn 65: 1.68 -0.87 -1.89; In 37: -2.65 0.37 0.31; O 95: 2.51 1.12 0.31; In 25: -0.99 1.20 -2.39; O 149: 1.23 0.87 -2.47; Zn 51: 1.40 2.39 -1.02; In 22: -0.63 2.61 1.72; In 29: 0.96 -2.37 1.94; O 96: -2.15 1.22 2.13; O 152: 0.38 1.28 3.12; O 112: 0.44 -2.22 -2.61; In 8: -1.20 -0.34 3.22; In 11: 3.34 -0.98 0.44; O 101: 2.49 -0.96 2.41; O 78: -2.07 -0.63 -2.89; In 38: 2.40 1.16 2.44; In 35: 0.36 -3.50 -0.95; O 138: -3.04 1.42 -1.48; O 125: 0.73 3.63 0.46; O 92: -0.28 3.13 -2.08; O 97: -3.47 -1.40 -0.47; Zn 49: -2.65 -2.67 1.00", "about_this_form": ["A wider search in r²SCAN has since found a lower form at this site and charge."], "atoms": [{"line": "O 1s of atom 105", "is": "a hydroxyl's O", "neighbours_(and_how_many_O_each_metal_has)": "In at 2.18 Å (5 O), In at 2.30 Å (6 O), In at 2.63 Å (6 O); H at 0.978 Å", "from_the_defect_Å": 0.98, "in_the_perfect_film": "Zn at 2.04 Å (4 O), In at 2.11 Å (5 O), In at 2.20 Å (6 O), In at 2.57 Å (6 O)", "moved_from_there_Å": 0.2, "initial-state_shift_in_r²SCAN_eV": 0.69, "of_which_the_change_from_the_perfect_film_eV": 0.93, "shift_with_the_hole_eV": {"r²SCAN": 1.4, "LAK": 1.58, "HSE06": 1.41}}, {"line": "Zn 2p of atom 51", "is": "the most changed metal within 4 Å", "neighbours": "O at 2.05, 2.11, 2.13, 2.13 and 2.15 Å; nearest metal In at 2.92 Å", "from_the_defect_Å": 2.95, "in_the_perfect_film": "O at 1.97, 1.97, 2.03 and 2.07 Å; nearest metal In at 2.88 Å", "moved_from_there_Å": 0.25, "initial-state_shift_in_r²SCAN_eV": 0.01, "of_which_the_change_from_the_perfect_film_eV": -0.33, "shift_with_the_hole_eV": {"r²SCAN": 0.17, "LAK": 0.26, "HSE06": 0.17}}], "other_atoms_within_4_Å": {"columns": "the atom (and its neighbours), its distance from the defect in Å, its initial-state shift in r²SCAN, and the change in that from the perfect film, in eV", "rows": ["O 166 (In3Zn) 2.14 -0.38 -0.18", "O 161 (In2Zn) 2.61 0.07 -0.01", "Zn 65 (4 O) 2.68 0.22 0.05", "In 37 (5 O) 2.70 0.10 0.21", "O 95 (In3Zn) 2.77 -0.21 -0.12", "In 25 (6 O) 2.85 -0.12 -0.08", "O 149 (In2Zn2) 2.89 -0.14 -0.21", "In 22 (6 O) 3.19 -0.01 -0.12", "In 29 (5 O) 3.21 -0.06 0.02", "O 96 (In4) 3.27 0.30 0.03", "O 152 (In3Zn) 3.39 0.67 -0.05", "O 112 (In2Zn2) 3.45 -0.24 -0.06", "In 8 (5 O) 3.46 0.12 -0.04", "In 11 (6 O) 3.51 -0.36 0.09", "O 101 (In3) 3.59 -0.20 0.00", "O 78 (In2Zn2) 3.61 0.00 -0.07", "In 38 (5 O) 3.61 -0.05 -0.08", "In 35 (5 O) 3.65 -0.27 -0.15", "O 138 (In4) 3.67 0.01 0.20", "O 125 (In3Zn) 3.73 0.35 -0.36", "O 92 (In2Zn2, was In2Zn) 3.77 -0.45 0.00", "O 97 (In3Zn) 3.77 -0.06 0.07", "Zn 49 (4 O) 3.89 -0.28 -0.01"]}, "initial-state_shifts_in_r²SCAN_of_the_cell's_95_O_other_than_a_hydroxyl's": {"mean_change_from_the_perfect_film_of_the_13_within_4_Å_eV": -0.06, "greatest_eV": {"here": 0.82, "at_the_same_sites_in_the_perfect_film": 0.72}, "number_over_+0.8_eV": {"here": 1, "at_the_same_sites_in_the_perfect_film": 0}}, "rough_addition_to_the_shifts_beside_the_defect_if_it_were_alone,_with_no_background_or_free_carriers,_as_a_point_charge_in_the_film's_calculated_static_permittivity_eV": 0.18, "mean_seconds_for_one_hole_on_16_vCPUs,_with_the_last_two_starting_from_r²SCAN's_orbitals": {"the start in PBEsol": 226, "r²SCAN": 442, "LAK": 498, "HSE06": 2672}, "run_times": ["r²SCAN ground state, with core levels and field gradients, in VASP, 2 runs (168 to 169 atoms): 731 to 929 s each on 16 vCPUs (AMD EPYC).", "single points with a core hole in r²SCAN, then LAK, then HSE06, in VASP, 2 runs (169 atoms): 3,580 to 4,101 s each on 16 vCPUs (AMD EPYC, Intel Xeon).", "LAK ground state, with core levels and field gradients, in VASP (169 atoms): 657 s on 16 vCPUs (Intel Xeon).", "HSE06 ground state, with core levels and field gradients, in VASP (169 atoms): 1,999 s on 16 vCPUs (Intel Xeon)."]}